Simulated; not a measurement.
{"formula": "YFeCoP2", "space_group": "I-4m2", "property": "magnetic ground state among collinear orders", "method": {"name": "r²SCAN", "program": "dft", "known_error": "On metals of V to Ni other than oxides and halides in our tests, it told rightly whether a magnet has a net moment or is an antiferromagnet in 82 of 96, made strong magnets' net moments 14% too large on average, and gave moments to 13 of 22 that have no magnetic order. Its competing phases and elements may have used any of our builds. Put on one zero, their energies agreed within 0.13 meV per atom in nine of ten, but about one magnetic run in fifty ended in another state."}, "notes": ["The moments are spins alone, and a site's is that within a sphere whose radius is about 0.4 of its atom's shortest bond.", "r²SCAN puts the magnetic metals Cr, Fe and Co too low in energy beside many of their compounds, so one that has been made can seem unstable, most of all where that element is among its competing phases.", "Plain r²SCAN's moments in the antiferromagnetic metals that we tested were about right where the measured ones are large, but 1 to 2 μB too high where those are about 2 μB or less. Plain r²SCAN also gives moments, small or large, to many metals that have no magnetic order."], "caution": "Some of these results are doubtful; see the notes after them.", "structure": {"cell": {"a": 3.843, "c": 9.416}, "sites": [["Y", "2a", 0, 0, 0], ["Fe", "2c", 0, 0.5, 0.25], ["Co", "2d", 0, 0.5, 0.75], ["P", "4e", 0, 0, 0.3675]], "relaxed_in": "r²SCAN", "starting_structure": "a calculated one from the Open Quantum Materials Database"}, "values": {"magnetic_order": "antiferromagnetic", "kind_of_order_is_decided_in_this_method": true, "net_moment_μB_per_formula_unit": 0.0, "site_moments_μB": {"Fe": [1.53, -1.53]}, "list_of_orders": [{"order": "the ground state's order (spins opposed in all of the Fe–Fe pairs at 3.85 Å)", "energy_meV_per_magnetic_atom": -28}, {"order": "parallel spins (1.2 μB on Fe and 0.4 μB on Co)", "energy_meV_per_magnetic_atom": 0}, {"order": "spins opposed in none of the Fe–Fe pairs at 3.85 Å and all of the Co–Fe pairs at 4.67 Å (1.2 μB on Fe and 0.3 μB on Co)", "energy_meV_per_magnetic_atom": 22}]}, "ground_state": {"method": "r²SCAN", "program": "dft", "energy_above_hull_meV_per_atom": 64}, "notes_on_the_results": {"notes": ["By their coarse meshes of k-points, the list's energies can be several meV off.", "Spins are opposed in all of the Fe–Fe pairs at 3.84 Å and in 1/3 at 5.44 Å. The spins form (111) layers 1.3 Å apart, two up and two down.", "This is the lowest state found from 16 collinear starts. The list's distances and energies, per Fe, are from rougher runs with fewer k-points, on the structure relaxed from parallel spins. With the two compared states relaxed and with the full k-points, this state lies 33 meV per Fe below parallel spins. The list leaves out further states, from +45 up."]}}